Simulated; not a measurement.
{"formula": "PtV2S6", "space_group": "C2/m", "property": "plasma frequency and Fermi velocity", "method": {"name": "r²SCAN+rVV10", "program": "The DFT code and BoltzTraP2 26.3.1", "known_error": "In our tests on 28 metals, its plasma frequencies missed the measured ones by 13% in the median and were mostly too high, most of all in the magnets Fe and FeSn, at 1.7 and 2.6 times the measured."}, "notes": ["BoltzTraP2 interpolated the bands from 513 irreducible k-points. The sums over the Fermi surface are at 300 K, without spin–orbit coupling. The plasma frequency is Drude's, unscreened. All electrons are taken to have one mean free path λ, which isn't calculated. Correlations that make electrons heavier are left out.", "These are the figures of the magnetic order that is given, and can change much with that order.", "The remaining notes are on the crystal's structure and ground state.", "Without a U, r²SCAN+rVV10 can turn an insulating sulfide or selenide with moments into a metal, as r²SCAN did GaV₄S₈ in our tests, though most such metals had no gap in HSE06 either.", "r²SCAN+rVV10 can give a metal moments that are too large, or that the real one lacks, and can choose the wrong order."], "caution": "Some of these results are doubtful; see the notes after them.", "values": {"plasma_frequency_eV": 1.17, "rms_fermi_velocity_1e5_m_per_s": 2.39, "resistivity_times_mean_free_path_1e-16_ohm_m2": 95.6, "lowest_plasma_frequency_eV": 0.8, "highest_plasma_frequency_eV": 1.65, "resistivity_times_mean_free_path_along_best_axis_1e-16_ohm_m2": 54.7, "resistivity_times_mean_free_path_along_worst_axis_1e-16_ohm_m2": 157}, "structure": {"cell": {"a": 12.336, "b": 3.363, "c": 8.059, "beta": 104.21}, "sites": [["Pt", "2a", 0, 0, 0], ["V", "4i", 0.3195, 0, 0.6447], ["S", "4i", 0.0372, 0, 0.3039], ["S", "4i", 0.3147, 0, 0.357], ["S", "4i", 0.3603, 0, 0.9573]], "relaxed_in": "r²SCAN+rVV10", "starting_structure": "a calculated one from the Alexandria database"}, "ground_state": {"method": "r²SCAN+rVV10", "program": "dft", "energy_above_hull_meV_per_atom": 50, "magnetic_order": "antiferromagnetic"}, "notes_on_the_results": {"notes": ["The plasma frequency is 1.65 eV along b, 0.87 at 15° from c and 0.80 at 15° from the normal to the bc plane, with a root mean square of 1.17. On their own k-mesh, these sums have 0.17 states per eV and atom at the Fermi level.", "The resistivity times λ is 54.7 × 10⁻¹⁶ Ω m² along b, 149 at 6° from c and 157 at 6° from the normal to the bc plane, with a harmonic mean of 95.6.", "In this method it has few carriers, whose number rests on a slight overlap of the bands, so these figures are only rough."]}, "run_times": {"this_property": ["r²SCAN+rVV10 single point with band energies, 6 runs (18 atoms, 320 k-points, spin-polarised): from 54 s (bands at 64 k-points) to 2.0 min (bands at 203 k-points) on 16 vCPUs (Intel Xeon), summing to 8.0 min.", "BoltzTraP2, band interpolation and Boltzmann transport, 3 runs (18 atoms, 20 bands): from 3 s (64 irreducible k-points) to 5 s (513 irreducible k-points) on 4 vCPUs, summing to 11 s.", "Together these used 2.1 vCPU-hours."]}}